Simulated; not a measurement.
{"formula": "KFeP", "space_group": "P4/nmm", "property": "magnetic ground state among collinear orders", "method": {"name": "r²SCAN+rVV10", "program": "dft", "known_error": "On metals of V to Ni other than oxides and halides in our tests, it told rightly whether a magnet has a net moment or is an antiferromagnet in 82 of 96, made strong magnets' net moments 14% too large on average, and gave moments to 13 of 22 that have no magnetic order. Its competing phases and elements may have used any of our builds. Put on one zero, their energies agreed within 0.13 meV per atom in nine of ten, but about one magnetic run in fifty ended in another state."}, "notes": ["The moments are spins alone, and a site's is that within a sphere whose radius is about 0.4 of its atom's shortest bond.", "Plain r²SCAN's moments in the antiferromagnetic metals that we tested were about right where the measured ones are large, but 1 to 2 μB too high where those are about 2 μB or less. Plain r²SCAN also gives moments, small or large, to many metals that have no magnetic order.", "In square sheets of Fe in tetrahedra, r²SCAN gives moments that are too large, and often a gap. Real crystals with such sheets are mostly metals, with smaller moments or, as in FeSe and LiFeAs, no magnetic order."], "caution": "Some of these results are doubtful; see the notes after them.", "values": {"magnetic_order": "antiferromagnetic", "kind_of_order_is_decided_in_this_method": true, "net_moment_μB_per_formula_unit": 0.0, "site_moments_μB": {"Fe": [2.59, -2.59]}, "list_of_orders": [{"order": "the ground state's order (spins opposed in 3/4 of the Fe–Fe pairs at 2.71 Å, half at 3.84 Å and all at 10.66 Å)", "energy_meV_per_magnetic_atom": -330}, {"order": "spins opposed in half of the Fe–Fe pairs at 2.71 Å, all at 3.84 Å and all at 10.66 Å", "energy_meV_per_magnetic_atom": -301}, {"order": "spins opposed in all of the Fe–Fe pairs at 2.71 Å, none at 3.84 Å and none at 10.66 Å", "energy_meV_per_magnetic_atom": -265}, {"order": "spins opposed in half of the Fe–Fe pairs at 2.71 Å, half at 3.84 Å and all at 10.66 Å", "energy_meV_per_magnetic_atom": -247}, {"order": "parallel spins", "energy_meV_per_magnetic_atom": 0}]}, "structure": {"origin_choice": 2, "cell": {"a": 3.837, "c": 10.659}, "sites": [["K", "2c", 0.25, 0.25, 0.2884], ["Fe", "2a", 0.75, 0.25, 0], ["P", "2c", 0.25, 0.25, 0.8798]], "relaxed_in": "r²SCAN+rVV10", "starting_structure": "a calculated one, made by putting other elements into a structure from the Materials Project or the Crystallography Open Database and relaxing it with the learned potential PET-OMat"}, "ground_state": {"method": "r²SCAN+rVV10", "program": "dft", "energy_above_hull_meV_per_atom": 0}, "notes_on_the_results": {"notes": ["By their coarse meshes of k-points, the list's energies can be several meV off.", "Spins are opposed in 3/4 of the Fe–Fe pairs at 2.71 Å and in half at 3.84 Å.", "This is the lowest state found from 25 collinear starts. The list's distances and energies, per Fe, are from rougher runs with fewer k-points, on one structure close to the final one. With the two compared states relaxed and with the full k-points, this state lies 222 meV per Fe below the state without moments. The list leaves out further states, from +9.5 up.", "In its magnetic order, a distortion strains the crystal by up to 1.6% and shifts atoms by up to 0.03 Å, which is averaged out in the structure that is given."]}}